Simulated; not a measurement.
{"formula": "Mo", "space_group": "Im-3m", "property": "the elastic constants, and the bulk, shear and Young's moduli, in a hybrid", "method": {"name": "small strains in a hybrid, starting from the crystal as relaxed in HSEsol", "program": "dft", "run_in": "HSEsol", "as_run": ["The DFT code strained the relaxed crystal in HSEsol. Its stresses are corrected for a coarse k-mesh by runs of r²SCAN. r²SCAN has next to no gap there, so that correction is rough."], "in_general": "The crystal is strained slightly along each independent direction, in the hybrid that relaxed it and its own magnetic order. Each cell's atoms are relaxed on a coarse k-mesh, and r²SCAN's change of stress on a fine one corrects for that, except in a magnetic or correlated insulator, or where a strain nearly closes r²SCAN's gap. The moduli are Hill's means at 0 K. The DFT code relaxes the crystal and each strained cell's atoms, and gives the stresses. Our own scripts combine them and fit the constants."}, "caution": "Some of these results are doubtful; see the notes after them.", "values": {"bulk_modulus_in_GPa": 303, "shear_modulus_in_GPa": 148, "Young's_modulus_in_GPa": 382}, "structure": {"cell": {"a": 3.118}, "sites": [["Mo", "2a", 0, 0, 0]], "relaxed_in": "HSEsol", "starting_structure": "a measured one from the Crystallography Open Database"}, "notes_on_the_results": {"notes": ["The DFT code strained the relaxed crystal in HSEsol. Its stresses are corrected for a coarse k-mesh by runs of r²SCAN. r²SCAN has next to no gap there, so that correction is rough.", "Elastic constants in GPa (atoms relaxed under strains of about 2%): C₁₁ = 564, C₁₂ = 172, C₄₄ = 122.", "A polycrystal, by Hill's mean: bulk modulus 303 GPa, shear modulus 148 GPa, Young's modulus 382 GPa, Poisson's ratio 0.29.", "With 4,913 k-points on the coarse mesh in place of 3,375, the bulk and shear moduli are 304 and 151 GPa, and single strains' stiffnesses move by up to 4%.", "Held at the hybrid's lattice and not its own, and with its atoms relaxed, r²SCAN gives a bulk modulus of 310 GPa and a shear modulus of 139 GPa."], "on_the_method": {"caveats": ["With 4,913 k-points on the coarse mesh in place of 3,375, the bulk and shear moduli are 304 and 151 GPa, and single strains' stiffnesses move by up to 4%."]}}, "run_times": {"this_calculation": ["r²SCAN relaxation in a fixed cell for the elastic constants (1 atom, 30×30×30 k-mesh, 1 step): 6 s on 4 vCPUs (Intel Xeon).", "r²SCAN relaxation in a fixed cell for the elastic constants, 2 runs (1 atom, 30×30×30 k-mesh, 1 step): 6 to 7 s each on 16 vCPUs (AMD EPYC).", "HSEsol relaxation in a fixed cell for the elastic constants, 2 runs (1 atom, 15×15×15 k-mesh, 1 step): 97 s to 2.1 min each on 16 vCPUs (AMD EPYC).", "r²SCAN single point for the elastic constants, 6 runs (1 atom): from 3 s (15×15×15 k-mesh) to 18 s (30×30×30 k-mesh) on 4 vCPUs (Intel Xeon), summing to 46 s.", "HSEsol single point for the elastic constants, 2 runs (1 atom, 17×17×17 k-mesh): 2.3 min each on 16 vCPUs.", "Together these used 2.3 vCPU-hours."]}}